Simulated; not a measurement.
{"material": "amorphous SiO₂/largely crystalline HfO₂ with an oxide layer of 75% V and 25% Ti", "family": "dipole layers between amorphous silica and largely crystalline hafnia", "design": {"dopant": "V", "codopant": "Ti", "share": 25}, "added_cations_1e14_per_cm2": {"Ti": 1.81, "V": 5.44}, "method": "Learned potentials made this structure. NEP89 quenched the two films, and PET-MAD relaxed them, and then, with every mass set to 25 u, melted the middle of the stack at 5000 K, held it at 3200 K for 4.5 ps, cooled it to 1400 K in 9 ps and then to 100 K, and relaxed it. r²SCAN at 500 eV (PAW, Γ point, dipole correction) then relaxed it for up to 12 steps, towards 0.12 eV/Å. Atoms tagged 0 stayed where the potentials put them, and those tagged 2 moved as one body. The undoped stacks' and crystalline oxides' values were calculated beforehand in the DFT code, with the same PAW files. A threshold shift is the vacuum step of a blank, which is the same stack with a layer of HfO₂, less this stack's.", "check_against_measurements": "This method missed its check: for six elements, differences between mean shifts were 0.32 V off, where 0.25 was allowed and predicting no change gives 0.44. That supports a large change's direction, and not its size. The other quantities are unchecked. Measured with Ti alone, in other stacks: about +0.25 V for 1 nm of its oxide (Maeng et al., Applied Physics Letters 96, 082905, 2010). No measured shift was compared for V.", "limits": "There is no silicon channel, gate metal or fixed charge, and the layer was put at the interface by hand. The potentials have no explicit long-range electrostatics. PET-MAD's energies favour large dipoles more than r²SCAN's do, so it probably exaggerates differences between layers. The slab's free faces can set its gap. The melt's height is fixed by an assumed volume for each oxide, which the added thickness mostly repeats.", "note": "This is one small glass. Its step scatters from glass to glass by 0.6 to 1.2 V, depending on the layer, so only the mean of many is a prediction. A state's shares are as the DFT code divides it among the atoms, and another division would give other shares.", "zero_of_the_shifts": "The blank only adds HfO₂ to HfO₂, which should shift nothing, yet its vacuum step lies 0.26 ± 0.05 V from that of the stack with no layer, for an unknown cause. So the zero of these shifts is unsure by about that much, and those from the blank were mostly more negative than the measured ones. This layer's mean shift is negative from the blank and positive from the stack with no layer, so the calculation doesn't show which way it moves a threshold.", "threshold_shift_of_all_cells_V": {"mean": -0.222, "standard_error": 0.061, "cells": 125, "mean_from_the_stack_with_no_layer": 0.061}, "r2SCAN": {"vacuum_step_hafnia_less_silica_eV": -2.3, "slab_gap_eV": 2.245, "highest_filled_state_shares": {"O": 0.96, "Si": 0.03, "Hf": 0.0, "V": 0.0, "Ti": 0.0}, "lowest_empty_state_shares": {"O": 0.22, "Si": 0.0, "Hf": 0.03, "V": 0.75, "Ti": 0.0}, "threshold_shift_V": 0.64, "largest_force_left_eV_per_angstrom": 0.404, "dopants": {"Ti": {"effective_coordination_number": 4.24, "oxygen_bond_angstrom": 1.847, "share_of_its_oxygens_on_Si": 0.33, "share_of_its_oxygens_on_Hf": 0.22}, "V": {"effective_coordination_number": 3.8, "oxygen_bond_angstrom": 1.717, "share_of_its_oxygens_on_Si": 0.17, "share_of_its_oxygens_on_Hf": 0.58}}, "Si_O_Si_bridges": 43, "oxygens_on_one_Si": 10, "O_O_bonds": 0}, "structure_from_the_learned_potentials": {"cell_angstrom": [10.5, 10.5, 30.0], "elements": "O O O O O O Si O O O O Si O Si O O O O O O Si Si O O O Si O O Si Si O O Si O O O Si Si O O O Si O Si O Si O O O O O Si Si Si O O Si Si O Si O Si O Si O O O Si O O O Si O Hf Hf O O Hf O Hf Hf O O Hf O O Hf O O O O O Hf Hf Hf O O O O O O Hf O Hf O O O Hf O Hf O Hf Hf Hf O O Hf O O O O O O Hf O O O O O O O O Hf O O O Hf Hf O O Hf Hf O O O O V V O O V V O O O O Ti O O O O O O V O O O O Ti O V", "tags": "011100101001001010101011100101000010110010110100011001110010010011011101122211221122222221111111222122221222111221111121211112221121122121222111111111111111111111111111111", "positions_angstrom": [[5.513, 0.102, 5.63], [8.601, 9.044, 10.069], [2.354, 8.372, 11.6], [7.21, 9.395, 13.672], [1.048, 9.253, 6.394], [4.401, 6.578, 8.518], [4.319, 3.461, 9.74], [0.268, 1.223, 5.589], [4.622, 2.162, 10.629], [9.171, 1.807, 7.575], [7.974, 6.078, 5.461], [4.164, 4.945, 17.221], [6.774, 4.021, 6.439], [9.333, 6.546, 8.203], [3.476, 9.767, 14.345], [2.059, 8.61, 8.708], [8.405, 7.595, 12.18], [5.366, 3.629, 8.521], [9.346, 6.585, 9.816], [2.837, 3.448, 9.081], [5.417, 7.504, 9.399], [8.251, 4.642, 6.24], [4.253, 4.621, 10.886], [7.68, 10.302, 18.645], [4.906, 3.488, 17.225], [6.03, 10.327, 8.644], [4.247, 4.987, 6.476], [6.088, 0.108, 10.217], [10.263, 1.562, 8.728], [2.168, 9.258, 10.23], [8.074, 7.434, 7.648], [4.642, 2.486, 6.222], [9.298, 1.867, 5.955], [9.106, 3.44, 5.518], [6.813, 6.981, 10.047], [2.879, 0.58, 6.129], [4.692, 0.599, 10.944], [3.724, 7.633, 12.053], [4.71, 0.629, 8.104], [7.489, 8.835, 5.534], [0.681, 9.783, 10.461], [4.408, 0.924, 6.514], [3.369, 10.356, 10.344], [1.464, 2.552, 12.547], [7.22, 0.104, 7.591], [2.924, 4.842, 11.822], [5.75, 8.758, 8.407], [9.016, 5.047, 7.629], [2.831, 7.26, 6.573], [1.703, 2.158, 10.998], [9.458, 0.984, 10.0], [1.318, 0.357, 6.51], [1.547, 7.996, 7.3], [1.505, 3.422, 9.968], [3.206, 6.205, 12.589], [1.602, 4.811, 10.83], [7.268, 7.373, 6.215], [4.265, 6.544, 6.896], [4.963, 0.353, 12.514], [5.257, 3.793, 6.908], [1.049, 0.831, 8.046], [8.649, 8.837, 13.227], [5.643, 7.14, 6.254], [7.098, 10.354, 5.979], [5.143, 6.213, 16.872], [4.544, 7.821, 10.683], [0.276, 7.023, 7.583], [9.646, 10.079, 10.771], [1.662, 2.665, 17.363], [0.213, 3.096, 9.108], [8.124, 0.929, 5.317], [8.248, 7.528, 10.572], [0.265, 4.832, 18.906], [0.347, 1.932, 24.252], [0.347, 7.187, 24.25], [5.6, 3.085, 24.674], [3.781, 2.49, 19.303], [5.609, 3.429, 19.402], [9.101, 8.336, 24.675], [9.098, 9.772, 23.146], [8.975, 3.629, 19.284], [1.478, 1.834, 20.745], [2.092, 8.334, 24.676], [7.347, 7.188, 24.255], [7.347, 0.682, 22.666], [3.846, 0.682, 22.664], [2.097, 4.521, 23.154], [5.598, 8.336, 24.683], [9.098, 5.894, 24.624], [5.537, 4.762, 21.046], [9.147, 2.293, 21.045], [2.335, 7.255, 20.523], [3.871, 0.833, 20.524], [3.516, 1.816, 17.359], [7.21, 0.798, 20.525], [8.213, 7.684, 20.242], [7.351, 3.409, 22.859], [3.847, 5.934, 22.668], [0.35, 5.925, 22.671], [8.979, 10.154, 20.98], [0.349, 3.399, 22.861], [3.847, 7.184, 24.255], [5.594, 0.644, 24.62], [2.096, 9.769, 23.145], [2.724, 5.026, 16.564], [0.347, 8.649, 22.852], [2.1, 5.892, 24.625], [5.599, 4.525, 23.149], [9.198, 3.717, 17.204], [0.812, 4.539, 16.912], [0.301, 10.239, 19.383], [5.597, 9.773, 23.151], [9.101, 4.523, 23.153], [7.221, 6.106, 20.582], [7.323, 2.375, 19.166], [9.118, 5.038, 20.931], [0.644, 0.822, 17.571], [5.728, 9.968, 15.743], [2.095, 3.081, 24.682], [5.586, 2.07, 20.912], [3.848, 3.407, 22.864], [0.248, 6.514, 16.373], [0.3, 3.911, 15.097], [3.75, 5.919, 20.637], [10.086, 1.936, 18.901], [9.096, 0.642, 24.619], [3.848, 8.656, 22.866], [0.347, 0.675, 22.667], [3.517, 8.121, 18.197], [4.043, 5.115, 18.853], [7.346, 5.935, 22.671], [10.446, 3.12, 12.515], [9.135, 8.938, 19.123], [9.098, 3.084, 24.679], [5.595, 5.894, 24.623], [5.548, 10.097, 20.903], [7.348, 1.938, 24.248], [0.536, 5.992, 20.512], [7.346, 8.656, 22.864], [2.096, 0.64, 24.617], [3.846, 1.934, 24.25], [1.947, 8.908, 19.337], [2.111, 4.772, 21.041], [5.442, 7.095, 19.892], [2.593, 3.682, 12.921], [6.158, 8.571, 17.738], [6.41, 0.009, 17.193], [10.001, 8.016, 16.242], [0.45, 9.184, 17.144], [4.816, 8.072, 13.165], [9.642, 3.995, 13.823], [2.846, 0.741, 14.695], [4.005, 1.82, 15.264], [2.451, 9.833, 21.022], [9.403, 10.018, 12.374], [8.252, 3.073, 14.423], [5.41, 9.632, 13.813], [8.671, 7.978, 17.258], [2.169, 0.453, 16.229], [7.154, 1.431, 16.566], [0.249, 7.661, 19.398], [9.836, 1.11, 16.124], [2.7, 0.293, 18.651], [5.063, 7.457, 18.159], [1.66, 1.276, 13.502], [9.517, 8.435, 14.567], [5.165, 0.665, 18.108], [9.247, 5.487, 13.499], [8.615, 2.398, 16.061], [7.248, 4.863, 19.048], [10.479, 1.207, 20.649]]}, "structure_after_r2SCAN": {"cell_angstrom": [10.5, 10.5, 30.0], "elements": "O O O O O O Si O O O O Si O Si O O O O O O Si Si O O O Si O O Si Si O O Si O O O Si Si O O O Si O Si O Si O O O O O Si Si Si O O Si Si O Si O Si O Si O O O Si O O O Si O Hf Hf O O Hf O Hf Hf O O Hf O O Hf O O O O O Hf Hf Hf O O O O O O Hf O Hf O O O Hf O Hf O Hf Hf Hf O O Hf O O O O O O Hf O O O O O O O O Hf O O O Hf Hf O O Hf Hf O O O O V V O O V V O O O O Ti O O O O O O V O O O O Ti O V", "tags": "011100101001001010101011100101000010110010110100011001110010010011011101122211221122222221111111222122221222111221111121211112221121122121222111111111111111111111111111111", "positions_angstrom": [[5.513, 0.102, 5.63], [8.544, 9.067, 10.064], [2.273, 8.301, 11.525], [6.929, 9.49, 13.484], [1.048, 9.253, 6.394], [4.401, 6.578, 8.518], [4.316, 3.459, 9.739], [0.268, 1.223, 5.589], [4.582, 2.148, 10.61], [9.171, 1.807, 7.575], [7.974, 6.078, 5.461], [3.031, 5.196, 17.419], [6.774, 4.021, 6.439], [9.333, 6.546, 8.203], [3.292, 9.936, 14.719], [2.059, 8.61, 8.708], [8.343, 7.658, 12.191], [5.366, 3.629, 8.521], [9.337, 6.611, 9.823], [2.837, 3.448, 9.081], [5.4, 7.512, 9.415], [8.251, 4.642, 6.24], [4.215, 4.587, 10.92], [6.583, 10.62, 18.84], [3.816, 3.764, 17.395], [6.03, 10.327, 8.644], [4.247, 4.987, 6.476], [6.017, 0.079, 10.238], [10.263, 1.562, 8.728], [2.092, 9.255, 10.213], [8.074, 7.434, 7.648], [4.642, 2.486, 6.222], [9.298, 1.867, 5.955], [9.106, 3.44, 5.518], [6.802, 6.973, 10.039], [2.879, 0.58, 6.129], [4.605, 0.588, 10.928], [3.633, 7.611, 12.05], [4.71, 0.629, 8.104], [7.489, 8.835, 5.534], [0.604, 9.764, 10.479], [4.408, 0.924, 6.514], [3.284, 10.353, 10.327], [1.315, 2.552, 12.535], [7.22, 0.104, 7.591], [2.872, 4.812, 11.828], [5.75, 8.758, 8.407], [9.016, 5.047, 7.629], [2.831, 7.26, 6.573], [1.569, 2.19, 10.986], [9.438, 1.021, 10.007], [1.318, 0.357, 6.51], [1.547, 7.996, 7.3], [1.48, 3.442, 9.93], [3.153, 6.173, 12.595], [1.566, 4.817, 10.812], [7.268, 7.373, 6.215], [4.265, 6.544, 6.896], [4.71, 0.373, 12.531], [5.257, 3.793, 6.908], [1.049, 0.831, 8.046], [8.412, 8.956, 13.189], [5.643, 7.14, 6.254], [7.098, 10.354, 5.979], [4.019, 6.459, 17.117], [4.573, 7.802, 10.754], [0.276, 7.023, 7.583], [9.576, 10.108, 10.771], [0.625, 2.848, 17.502], [0.205, 3.116, 9.05], [8.124, 0.929, 5.317], [8.222, 7.543, 10.571], [-0.858, 5.015, 19.075], [-0.848, 2.172, 24.429], [-0.847, 7.427, 24.427], [4.405, 3.325, 24.85], [2.744, 2.614, 19.396], [4.467, 3.674, 19.588], [7.906, 8.576, 24.852], [7.903, 10.012, 23.323], [7.834, 3.815, 19.372], [0.354, 2.008, 20.903], [0.897, 8.574, 24.853], [6.152, 7.428, 24.432], [6.152, 0.922, 22.842], [2.652, 0.922, 22.84], [0.903, 4.761, 23.33], [4.403, 8.576, 24.86], [7.903, 6.134, 24.801], [4.375, 4.997, 21.227], [8.027, 2.518, 21.153], [1.156, 7.446, 20.622], [2.643, 1.046, 20.706], [2.549, 2.049, 17.437], [6.014, 1.059, 20.719], [6.959, 7.933, 20.412], [6.156, 3.649, 23.036], [2.652, 6.174, 22.845], [-0.844, 6.165, 22.848], [7.857, 10.408, 21.143], [-0.846, 3.639, 23.038], [2.652, 7.425, 24.432], [4.4, 0.884, 24.797], [0.901, 10.01, 23.322], [1.6, 5.266, 16.736], [-0.848, 8.889, 23.029], [0.905, 6.132, 24.802], [4.404, 4.765, 23.326], [8.148, 3.901, 17.318], [-0.296, 4.691, 17.09], [-0.845, 10.426, 19.433], [4.402, 10.013, 23.328], [7.906, 4.763, 23.329], [6.066, 6.295, 20.75], [6.152, 2.592, 19.346], [7.946, 5.248, 21.084], [-0.266, 0.999, 17.688], [5.679, 10.059, 15.757], [0.9, 3.321, 24.858], [4.416, 2.321, 21.116], [2.653, 3.648, 23.041], [-0.857, 6.67, 16.614], [-0.836, 3.919, 15.297], [2.582, 6.146, 20.799], [9.029, 2.132, 19.016], [7.901, 0.882, 24.796], [2.653, 8.896, 23.043], [-0.848, 0.915, 22.844], [2.45, 8.412, 18.386], [2.843, 5.257, 19.056], [6.151, 6.175, 22.848], [10.298, 3.088, 12.68], [7.947, 9.172, 19.343], [7.903, 3.324, 24.855], [4.401, 6.134, 24.8], [4.35, 10.344, 21.04], [6.153, 2.178, 24.425], [-0.637, 6.189, 20.672], [6.152, 8.896, 23.041], [0.901, 0.88, 24.794], [2.652, 2.174, 24.426], [0.808, 9.086, 19.441], [0.942, 5.0, 21.23], [4.288, 7.284, 20.051], [2.458, 3.661, 12.923], [5.144, 8.811, 17.913], [5.665, 0.37, 17.232], [9.285, 8.295, 16.394], [-0.077, 9.27, 17.274], [4.492, 8.172, 13.297], [9.011, 3.784, 13.674], [2.345, 0.78, 14.852], [3.271, 2.048, 15.42], [1.238, 10.032, 21.177], [9.266, 10.093, 12.369], [7.614, 2.809, 14.17], [5.157, 9.723, 13.864], [7.903, 8.648, 17.304], [1.316, 0.702, 16.25], [6.28, 1.892, 16.699], [-0.961, 7.88, 19.59], [8.883, 1.188, 16.273], [1.617, 0.505, 18.81], [4.004, 7.762, 18.333], [1.48, 1.192, 13.386], [9.123, 8.636, 14.652], [4.123, 0.769, 17.766], [8.522, 5.188, 13.143], [7.841, 2.596, 15.992], [6.118, 5.08, 19.195], [9.334, 1.419, 20.724]]}, "run_times": ["melt and quench of 2 cells with the learned potential PET-MAD, 64 runs (171 atoms): 2,806 to 5,474 s each on 4 vCPUs (AMD EPYC, Intel Xeon).", "r²SCAN relaxation, 127 runs (171 atoms): 115 to 875 s each on 16 vCPUs (AMD EPYC, Intel Xeon).", "HSE06 single point, 4 runs (171 atoms): 516 to 1,240 s each on 16 vCPUs (AMD EPYC, Intel Xeon)."]}